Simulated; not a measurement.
{"formula": "LiLaO2", "space_group": "P2_1/c", "property": "band gap", "method": {"name": "HSE06, without phonons or spin–orbit coupling, but for the values that name the coupling", "program": "dft"}, "notes": ["HSE06's band edges were sought on its k-mesh, at points where the ground state's bands lie at or near their edges, and where its own levels pointed to a narrower gap. So a place that symmetry doesn't fix is usually taken from those bands, and is only rough.", "Coordinates of k are in the reciprocal axes of the conventional cell."], "structure": {"cell": {"a": 5.858, "b": 6.205, "c": 5.891, "beta": 101.9}, "sites": [["Li", "4e", 0.167, 0.1431, 0.1948], ["La", "4e", 0.298, 0.5709, 0.1988], ["O", "4e", 0.0748, 0.6293, 0.7979], ["O", "4e", 0.4072, 0.239, 0.9857]], "relaxed_in": "r²SCAN", "starting_structure": "a calculated one from the Materials Project"}, "values": {"band_gap_eV": 5.19, "gap_type": "indirect", "valence_top_at": "Γ", "conduction_bottom_at": "zone-boundary point k = (0.5, 0, 0)", "least_direct_gap_eV": 5.47, "least_direct_gap_at": "near k = (0.5, 0.07, 0)", "band_gap_with_spin_orbit_eV": 5.19}, "ground_state": {"method": "r²SCAN", "program": "dft", "energy_above_hull_meV_per_atom": 10, "band_gap_eV": 4.25, "magnetic_order": "none"}, "notes_on_the_results": {"notes": ["Spin–orbit coupling doesn't change the gap in r²SCAN on this structure, and so is taken not to change HSE06's."], "on_the_method": {"known_error": "In our tests on crystals other than halides to which it gave 4 to 6 eV, HSE06 missed 14 measured band gaps by 0.4 eV on average, nearly always too narrow, and 28 edges of absorption by as much, either way."}}, "run_times": {"this_property": ["HSE06 single point with band energies (16 atoms, 30 k-points, bands at 8 k-points): 14 s on 16 vCPUs (AMD EPYC).", "r²SCAN+SOC single point with band energies (16 atoms, 40 k-points, with a search for the band edges over many further k-points): 13 s on 16 vCPUs (AMD EPYC).", "Together these used 7.2 vCPU-minutes.", "Of these, the runs added for a study of the band edges with spin–orbit coupling (methods run: r²SCAN+SOC) used 3.5 vCPU-minutes.", "A calculation may also rest on runs that weren't added for it."]}}